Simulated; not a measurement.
{"formula": "Pr2AuP2O", "space_group": "C2/m", "property": "band gap", "method": {"name": "HSE06, without phonons or spin–orbit coupling", "program": "our DFT code", "known_error": "In our tests HSE06 closed several narrow gaps, of up to 0.3 eV, and an optical one of 0.75 eV. A zero can also be false where the real crystal has a lower symmetry."}, "notes": ["The calculation keeps the crystal's symmetry, so it could miss a gap that needs orbitals or charges to order, or atoms to pair.", "The remaining notes are on the crystal's structure and ground state.", "Pr is calculated as trivalent, with its 4f electrons held in the core, so their moment and levels are left out. Its PAW file is pslibrary's, regenerated with an added f projector that was set by agreement with VASP.", "The ground state's values with spin–orbit coupling are our DFT code's without it, plus the changes that VASP finds in r²SCAN, since our DFT code can't add it with our PAW files that hold 4f electrons in the core."], "caution": "Some of these results are doubtful; see the notes after them.", "structure": {"cell": {"a": 15.418, "b": 4.249, "c": 10.003, "beta": 130.92}, "sites": [["Pr", "4i", 0.1319, 0, 0.3118], ["Pr", "4i", 0.1743, 0, 0.7326], ["Au", "4i", 0.4128, 0, 0.1257], ["P", "4i", 0.1451, 0, 0.0245], ["P", "4i", 0.452, 0, 0.5473], ["O", "4i", 0.2789, 0, 0.631]], "relaxed_in": "r²SCAN", "starting_structure": "a measured one from the Crystallography Open Database"}, "values": {"band_gap_eV": 0.0}, "ground_state": {"method": "r²SCAN", "program": "our DFT code", "energy_above_hull_meV_per_atom": 0, "band_gap_eV": 0.0, "band_gap_with_spin_orbit_eV": 0.0, "magnetic_order_without_4f_moments": "none"}, "notes_on_the_results": {"notes": ["The valence and conduction bands overlap, by at least 0.10 eV.", "With spin–orbit coupling a gap may open where bands touch or cross.", "The remaining notes are on the crystal's structure and ground state.", "The ground state's bands, in r²SCAN, touch or overlap only slightly, and that functional can close a real gap."]}, "run_times": {"this_property": ["Our DFT code, HSE06 single point with band energies (12 atoms, 81 k-points, bands at 5 k-points): 5.5 min on 16 vCPUs (AMD EPYC)."]}}